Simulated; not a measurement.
{"material": "amorphous Sb₃₁As₁₆Te₅₃", "family": "selector and phase-change alloys", "design": {"base": "Te", "second": "As", "second_percent": 16, "third": "Sb", "third_percent": 31, "fourth": null, "fourth_percent": 0}, "nominal_atomic_percent": {"As": 16.0, "Sb": 31.0, "Te": 53.0}, "method": "One cell of this glass, which learned potentials quenched from the melt and DFT then relaxed. One cell's values scatter about the glass's. The melts were cooled under a load, which was chosen to bring six trial glasses near their measured densities. So fast a quench leaves more disorder than a real glass has, and the composition may really crystallise or unmix. VASP then calculated the cells in r²SCAN+rVV10 at one k-point, without spin. A cell counts as relaxed if no force is over 0.15 eV/Å. A learned potential proposes how the ions follow a strain or a field, and directions in which it slides are pinned. That can leave one cell's modulus a fifth too high. The moduli are Voigt's averages, an upper bound. Neighbours are counted within 0.4 Å of the sum of their covalent radii but not across four-membered rings, and their means are over the atoms. The mean bond length averages each kind of bond's median. The formation energy is from the elements' crystals and molecules, whose runs had their own cutoff and k-meshes, with no correction. The electrons' responses are plain r²SCAN's. The spectrum is of independent electrons on a finer mesh, with the empty bands raised by HSE06's shift. Tauc's line is fitted where α is 100,000 to 400,000 per cm. The index is at 1550 nm, from that spectrum alone. The index leaves out the defects' absorption, below the Tauc gap or under 0.25 eV in r²SCAN. A nearly gapless cell's index can be a fifth from the others'.", "check_against_measurements": {"summary": "Against measurements on chalcogenide films and glasses, this method's mean error, and its root-mean-square error in a change, were: density 3% low and 4% (32 cases, and 1 with no value); Young's modulus 14% low and 20% (32 cases); index 7% high and 11% (18 cases); dielectric constant κ 4% high and 24% (8 cases, and 2 with no value); Tauc gap 22% low and 29% (27 cases). Over amorphous materials of all sorts, they were 1% high and 2% for 50 bond lengths, and 1% high and 13% for 53 coordination numbers. Between like materials the Tauc gap did no better than predicting no change. There were too few cases to judge dielectric constant κ. No formation energy or thermal conductivity was compared.", "properties": {"density": {"bar": "met", "least_change_taken_as_resolved": "10%"}, "Young's modulus": {"bar": "missed, with an error in a change of 20%, against a bar of 13% and 44% for predicting no change", "least_change_taken_as_resolved": "22%"}, "refractive index": {"bar": "missed, with an error in a change of 11%, against a bar of 3.5% and 22% for predicting no change", "least_change_taken_as_resolved": "13%"}, "mean bond length": {"bar": "missed, with an error in a change of 2.7% among films, against a bar of 2% and 22% for predicting no change", "least_change_taken_as_resolved": "4%"}, "mean coordination number": {"bar": "missed, with an error in a change of 13% (15% among films), against a bar of 10% and 69% for predicting no change", "least_change_taken_as_resolved": "17%"}}, "failed": {"Tauc gap, between like materials": "an error in a change of 29%, against a bar of 9% and 24% for predicting no change"}}, "atoms_in_the_cell": {"As": 16, "Sb": 30, "Te": 52}, "density_g_per_cm3": 5.717, "mean_coordination": 2.633, "mean_bond_length_angstrom": 2.812, "formation_energy_ev_per_atom": 0.033, "refractive_index": 4.945, "tauc_gap_ev": 0.676, "hse06_gap_between_levels_at_gamma_ev": 0.822, "failures": ["It gave no response to a field. Its Born charges missed their sum rule by over 0.1 e an atom, as a stalled run's can, and it is left out.", "It gave no elastic constants. They came out unstable, which this method's noise can cause."], "structure_from_the_learned_potential": {"cubic_cell_side_angstrom": 14.707, "positions_angstrom": {"As": [[7.552, 13.421, 4.747], [2.293, 9.72, 12.491], [8.871, 13.176, 6.819], [9.3, 9.448, 5.467], [6.025, 11.695, 5.722], [4.408, 0.912, 13.357], [11.434, 9.142, 6.664], [4.39, 13.073, 11.63], [6.496, 10.09, 3.899], [0.233, 10.758, 11.772], [3.873, 13.996, 0.422], [13.25, 14.624, 11.316], [3.751, 11.92, 13.675], [6.862, 0.938, 13.366], [7.97, 10.869, 7.029], [14.395, 7.578, 4.901]], "Sb": [[7.031, 13.514, 11.719], [14.228, 1.045, 8.318], [5.204, 7.895, 4.844], [3.877, 5.948, 8.365], [3.71, 3.278, 14.491], [11.761, 0.504, 3.611], [0.85, 12.727, 13.525], [8.493, 2.828, 1.786], [12.57, 4.88, 8.082], [5.649, 10.069, 14.583], [1.119, 8.558, 14.653], [5.052, 6.511, 12.188], [6.512, 1.23, 5.104], [6.165, 13.496, 1.69], [0.944, 12.033, 9.501], [9.937, 1.388, 7.577], [9.899, 11.657, 3.204], [2.915, 14.251, 7.304], [1.072, 5.385, 10.806], [9.169, 8.522, 13.11], [11.31, 9.592, 9.534], [0.598, 1.774, 2.519], [12.68, 3.172, 14.21], [5.341, 4.908, 3.547], [1.97, 3.526, 5.691], [10.094, 3.114, 11.258], [11.635, 8.046, 1.665], [7.436, 8.197, 8.872], [13.814, 10.261, 5.349], [12.639, 6.648, 12.442]], "Te": [[1.226, 14.689, 11.095], [6.548, 5.615, 9.609], [10.907, 5.416, 14.35], [3.738, 0.314, 4.76], [4.687, 3.936, 6.507], [4.496, 8.609, 7.473], [8.91, 11.352, 9.901], [10.399, 1.559, 13.694], [12.747, 9.108, 13.959], [13.137, 3.5, 10.652], [9.934, 7.192, 10.08], [8.131, 7.177, 6.21], [1.133, 11.07, 1.231], [12.826, 12.659, 9.525], [3.893, 7.584, 0.152], [6.631, 9.144, 11.911], [13.78, 7.843, 9.627], [6.875, 4.657, 13.849], [5.671, 2.332, 2.212], [10.074, 0.482, 10.291], [12.929, 13.731, 13.77], [5.951, 13.76, 8.61], [8.763, 5.406, 2.919], [1.016, 5.666, 7.282], [6.591, 6.605, 1.541], [13.14, 2.729, 6.259], [4.572, 11.188, 2.505], [2.535, 8.497, 3.879], [11.214, 12.739, 5.649], [12.697, 3.093, 2.377], [3.438, 3.892, 11.603], [0.344, 5.621, 13.541], [0.245, 13.985, 6.21], [2.747, 7.82, 10.7], [9.755, 4.148, 8.17], [14.228, 6.922, 2.365], [7.014, 2.847, 11.585], [7.094, 1.597, 7.971], [14.275, 13.885, 2.557], [2.014, 10.907, 5.255], [11.854, 6.823, 5.525], [10.422, 10.948, 12.201], [1.169, 1.798, 14.481], [4.342, 11.29, 9.754], [10.109, 14.044, 1.651], [2.623, 5.149, 2.995], [0.635, 9.488, 7.843], [2.164, 2.173, 8.327], [8.828, 9.406, 1.138], [12.497, 10.694, 2.558], [7.722, 12.35, 14.293], [9.436, 2.315, 4.447]]}}, "structure_relaxed_by_dft": {"cubic_cell_side_angstrom": 14.942, "positions_angstrom": {"As": [[7.573, 13.597, 4.839], [2.475, 9.933, 12.602], [8.993, 13.39, 6.837], [9.164, 9.606, 5.558], [6.054, 11.888, 5.88], [4.607, 0.994, 13.49], [11.374, 9.509, 6.697], [4.506, 13.309, 11.854], [6.539, 10.331, 4.0], [0.318, 10.897, 11.962], [4.046, 14.307, 0.357], [13.817, 14.899, 11.555], [3.903, 12.163, 13.917], [7.077, 0.897, 13.485], [8.027, 11.111, 7.211], [14.491, 7.889, 5.142]], "Sb": [[7.151, 13.607, 11.934], [14.279, 1.045, 7.993], [5.13, 8.178, 4.887], [3.733, 6.224, 8.402], [4.035, 3.367, 14.67], [11.869, 0.598, 3.682], [1.028, 12.799, 13.772], [8.599, 2.849, 1.725], [12.641, 4.847, 8.269], [5.757, 10.246, 14.874], [1.304, 8.735, 14.732], [5.042, 6.608, 12.383], [6.653, 1.194, 5.23], [6.31, 13.768, 1.662], [1.024, 12.182, 9.702], [9.903, 1.387, 7.704], [10.017, 11.806, 3.247], [2.9, 14.332, 7.281], [0.859, 5.425, 10.897], [9.378, 8.738, 13.444], [11.424, 9.654, 9.497], [0.749, 1.763, 2.384], [12.963, 3.063, 14.223], [5.424, 4.925, 3.583], [2.181, 3.556, 5.759], [10.22, 2.998, 11.531], [11.814, 8.127, 1.945], [7.501, 8.306, 9.097], [13.939, 10.539, 5.586], [12.765, 6.763, 12.774]], "Te": [[1.405, 14.832, 11.417], [6.517, 5.792, 9.882], [11.11, 5.241, 14.482], [3.896, 0.548, 4.913], [4.775, 4.165, 6.771], [4.53, 8.88, 7.534], [9.231, 11.454, 10.07], [10.695, 1.325, 13.839], [12.747, 9.102, 14.365], [13.597, 3.255, 10.5], [9.971, 7.346, 10.321], [8.196, 7.322, 6.431], [1.179, 11.151, 1.215], [13.15, 12.905, 9.971], [3.928, 7.753, 0.267], [6.802, 9.318, 12.275], [13.993, 7.849, 9.97], [6.973, 4.672, 14.034], [5.769, 2.371, 2.249], [10.33, 0.453, 10.338], [13.482, 14.097, 14.575], [5.814, 13.874, 8.799], [8.847, 5.402, 2.899], [1.074, 5.659, 7.318], [6.679, 6.577, 1.527], [13.367, 3.013, 6.17], [4.658, 11.547, 2.585], [2.605, 8.96, 3.842], [11.336, 13.084, 5.68], [13.128, 3.063, 2.176], [3.48, 4.052, 11.845], [0.228, 5.575, 13.685], [0.33, 14.31, 5.835], [2.755, 7.882, 10.938], [9.846, 4.13, 8.402], [14.519, 7.296, 2.586], [7.267, 2.871, 11.73], [7.049, 1.534, 8.075], [14.586, 14.061, 2.258], [1.783, 11.251, 5.194], [11.974, 7.162, 5.724], [10.68, 11.094, 12.422], [1.392, 1.899, 14.641], [4.356, 11.504, 9.971], [10.254, 14.224, 1.72], [2.673, 5.046, 3.158], [0.432, 9.61, 8.183], [2.036, 1.877, 8.487], [8.947, 9.582, 1.258], [12.625, 10.775, 2.707], [7.804, 12.496, 14.515], [9.782, 2.508, 4.339]]}}, "run_times": ["melt and quench on a learned NEP in LAMMPS, and an anneal on PET-MAD-S 1.6, 6 runs (98 to 102 atoms): 1,042 to 1,368 s each on 4 vCPUs (AMD EPYC).", "r²SCAN+rVV10 relaxation in VASP, 6 runs (98 to 102 atoms): 749 to 1,853 s each on 16 vCPUs (AMD EPYC, Intel Xeon).", "r²SCAN response to a field in VASP, with no result, 3 runs: 125 to 5,120 s each on 16 vCPUs (AMD EPYC, Intel Xeon).", "r²SCAN+rVV10 elastic constants in VASP, 4 runs (98 to 102 atoms): 1,021 to 1,779 s each on 16 vCPUs (AMD EPYC).", "HSE06 levels in VASP, 4 runs (98 to 102 atoms): 179 to 278 s each on 16 vCPUs (AMD EPYC, Intel Xeon).", "r²SCAN optical spectrum in VASP, 4 runs (98 to 102 atoms): 513 to 777 s each on 16 vCPUs (AMD EPYC, Intel Xeon).", "r²SCAN response to a field in VASP (98 atoms): 5,618 s on 16 vCPUs (AMD EPYC).", "r²SCAN+rVV10 elastic constants in VASP, with no result, 2 runs: 1,196 to 1,338 s each on 16 vCPUs (AMD EPYC)."]}